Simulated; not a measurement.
{"formula": "Ni2CoSi", "space_group": "P2_1/m", "property": "magnetic ground state among collinear orders", "method": {"name": "r²SCAN", "program": "dft", "known_error": "On metals of V to Ni other than oxides and halides in our tests, it told rightly whether a magnet has a net moment or is an antiferromagnet in 82 of 96, made strong magnets' net moments 14% too large on average, and gave moments to 13 of 22 that have no magnetic order. Its competing phases and elements may have used any of our builds. Put on one zero, their energies agreed within 0.13 meV per atom in nine of ten, but about one magnetic run in fifty ended in another state."}, "notes": ["The moments are spins alone, and a site's is that within a sphere whose radius is about 0.4 of its atom's shortest bond.", "A label such as Ni1 counts that element's sites, in the structure's order.", "Moments that are too large can reverse the polarisation's sign, as they do in iron.", "r²SCAN puts the magnetic metals Cr, Fe and Co too low in energy beside many of their compounds, so one that has been made can seem unstable, most of all where that element is among its competing phases.", "In our tests r²SCAN made most magnetic metals' net moments too large, a few by over half. A weak moment can be several times too large, and even a large one may not be real."], "caution": "Some of these results are doubtful; see the notes after them.", "values": {"magnetic_order": "ferromagnetic", "kind_of_order_is_decided_in_this_method": false, "net_moment_μB_per_formula_unit": 1.73, "magnetisation_T": 0.47, "site_moments_μB": {"Ni1": 0.26, "Ni2": 0.41, "Co": 1.24, "Si": -0.03}, "spin_polarisation_at_fermi_level_percent": -45, "list_of_orders": [{"order": "parallel spins", "energy_meV_per_magnetic_atom": 0}, {"order": "spins opposed in none of the Co–Ni2 pairs at 2.47 Å, half of the Ni2–Ni2 pairs at 2.50 Å, half of the Co–Co pairs at 2.81 Å and all of the Co–Ni2 pairs at 4.70 Å (0.2 μB on Ni)", "energy_meV_per_magnetic_atom": 7.3}, {"order": "spins opposed in none of the Co–Ni2 pairs at 2.47 Å, half of the Ni2–Ni2 pairs at 2.50 Å, half of the Co–Co pairs at 2.81 Å and none of the Co–Ni2 pairs at 4.70 Å", "energy_meV_per_magnetic_atom": 8.0}]}, "structure": {"cell": {"a": 4.864, "b": 3.659, "c": 4.877, "beta": 101.93}, "sites": [["Ni", "2e", 0.1007, 0.25, 0.3309], ["Ni", "2e", 0.6111, 0.25, 0.3866], ["Co", "2e", 0.6715, 0.25, 0.8956], ["Si", "2e", 0.1779, 0.25, 0.8244]], "relaxed_in": "r²SCAN", "starting_structure": "a calculated one from the Alexandria database"}, "ground_state": {"method": "r²SCAN", "program": "dft", "energy_above_hull_meV_per_atom": 108}, "notes_on_the_results": {"notes": ["By their coarse meshes of k-points, the list's energies can be several meV off.", "The polarisation is averaged over about 0.1 eV, and is negative since it favours the minority spin.", "Another structure of this formula, one from Alexandria in space group P4/mmm, lies 38 meV per atom below the crystal.", "The magnetic order is undecided, since the lowest states are too close to rank with confidence. One of them has opposed spins and no net moment, and the values are for another.", "This is the lowest state found from 15 collinear starts. The list's distances and energies, per Co, are from rougher runs with fewer k-points, on the structure relaxed from parallel spins. With the two compared states relaxed and with the full k-points, the best other state (spins opposed in all of the Co–Ni2 pairs at 2.47 Å, none of Ni2–Ni2 at 2.50 Å, all of Co–Co at 2.81 Å and none of Co–Ni2 at 4.70 Å) lies 0.3 meV per Co higher. The list leaves out further states, from +8.6 up.", "By our own fit to the orders' energies, the couplings compete. So a non-collinear order, which this search leaves out, may be lower.", "The best other state, which lay at +9.5 meV per Co in the rougher runs, has relaxed into a structure that differs from the ground state's by a strain of up to 1.8%. A start with parallel spins that is relaxed from there reaches no clearly lower form."]}}